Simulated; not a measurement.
{"formula": "CsOH", "space_group": "Pnma", "property": "point defect", "of": {"defect": "Ce on Cs's site"}, "method": {"name": "r²SCAN supercell at one k-point, searched from several starting structures in PBEsol, corrected for its size, and set against HSE06's band edges", "program": "VASP 6.6.1, with our DFT code for the band edges and the permittivity, and pydefect 0.10.1 for the correction", "known_error": "Levels of a 4f shell weren't checked against measurement, but in r²SCAN Eu's lay 1.1 and 2.9 eV nearer the valence band, in two crystals, than an empirical model of spectra puts them; formation energies were 0.5 eV off for Schottky and Frenkel pairs, nearly all in halides, and a like calculation of neutral oxygen vacancies was 0.8 eV off."}, "notes": ["Charges from +3 to −3 were calculated, in a supercell of 60 atoms whose images lie 9.8 Å apart. There, at one mean-value k-point, away from Γ, VASP relaxed 32 defect structures with PBEsol, and then, with r²SCAN, the best at each charge that the defect held. A relaxation stops, often at its first step in the second functional, once it is predicted to gain under 4 meV more in the first or 8 meV in the second, and that gain is counted. One that runs out of steps may have up to 50 meV left. The size correction (after Kumagai and Oba) uses a static permittivity of 10.5 to 12.3 by axis.", "Each charge's spin was chosen at a k-point that splits degenerate levels, and in PBEsol unless another came close there, so a higher one may be the true one. Only the nearest neighbours are listed, so longer bonds may be left out.", "The remaining notes are on the crystal's structure and ground state.", "The gap in r²SCAN is typically 20 to 30% too narrow, by our tests."], "caution": "Some of these results are doubtful; see the notes after them.", "structure": {"cell": {"a": 4.502, "b": 4.332, "c": 11.414}, "sites": [["Cs", "4c", 0.2466, 0.25, 0.1117], ["O", "4c", 0.222, 0.25, 0.844], ["H", "4c", 0.377, 0.25, 0.7849]], "relaxed_in": "r²SCAN", "starting_structure": "a calculated one from the Materials Cloud three-dimensional crystals database, as copied in the data set Massive Atomic Diversity"}, "values": {"stable_charges": null, "transition_levels": null, "formation_energy_with_fermi_level_at_valence_band_top_eV": null, "formation_energy_with_fermi_level_in_mid_gap_eV": null}, "ground_state": {"method": "r²SCAN", "program": "our DFT code", "energy_above_hull_meV_per_atom": 0, "magnetic_order": "none"}, "notes_on_the_results": {"notes": ["The band edges are HSE06's, by our DFT code, 5.4 eV apart. Aligned by the mean electrostatic potential, HSE06's valence-band top lies 0.82 eV below r²SCAN's, and its conduction-band bottom 0.08 eV above r²SCAN's, whose gap is 4.52 eV with the supercell's settings. Unless it is said below, a deep level stays put while those edges move, so its depth changes by that edge's shift.", "The defect's levels aren't settled, since at a charge of +3, +1 and 0 a run didn't finish or didn't settle, and at a charge of −3 the whole cell rearranged. Started from the same rearrangement, the perfect supercell gains nothing that matters in PBEsol, so the rearrangement is the defect's own, and reaches too far for this cell.", "The study goes on without counting those runs of the defect, so none of the numbers below is settled. That leaves no calculated state at a charge of −3, though one there may be stable. It may lie far lower, so any formation energy below may be far too high, and any charge beyond those that were calculated is a guess. As the Fermi level rises through the gap, the defect's charge goes from +3 to +2, then +1, then 0, then −1. (+3/+2) lies 2.25 eV above the valence-band top and 3.17 eV below the conduction-band bottom. (+2/+1) lies 4.56 eV above the valence-band top and 0.87 eV below the conduction-band bottom. (+1/0) lies 5.09 eV above the valence-band top and 0.34 eV below the conduction-band bottom. (0/−1) lies 5.15 eV above the valence-band top and 0.28 eV below the conduction-band bottom.", "At a charge of +3, it has 6 O at 1.98 to 2.64 Å, 7 H at 2.51 to 3.64 Å and 6 Cs at 3.93 to 4.21 Å, where Cs had 7 H at 2.98 to 3.78 Å, 7 O at 3.06 to 3.43 Å and 6 Cs at 3.88 to 4.05 Å (of which 1 O is now 3.70 Å away), and 3 O atoms have moved 1.0 to 1.3 Å towards the defect's site. At a charge of +2, with one unpaired electron and 96% of the atoms' spin on one Ce, it has 6 O at 2.31 to 2.78 Å, 7 H at 2.54 to 3.24 Å and 6 Cs at 3.92 to 4.21 Å, where Cs had 7 H at 2.98 to 3.78 Å, 7 O at 3.06 to 3.43 Å and 6 Cs at 3.88 to 4.05 Å (of which 1 O is now 3.72 Å away), and 4 O atoms have moved 0.7 to 1.0 Å towards the defect's site. At a charge of +1, with two unpaired electrons and 82% of the atoms' spin on one Ce, it has 6 O at 2.18 to 3.32 Å, 6 H at 2.67 to 3.21 Å and 5 Cs at 3.90 to 4.17 Å, where Cs had 7 H at 2.98 to 3.78 Å, 7 O at 3.06 to 3.43 Å and 6 Cs at 3.88 to 4.05 Å (of which 1 Cs is now 4.14 Å away, 1 O is now 4.04 Å away and 1 H is now 3.77 Å away), and lies 0.4 Å off the site, and one O atom has moved 2.2 Å towards the defect's site. At a charge of 0, with one unpaired electron and 93% of the atoms' spin on one Ce, it has 6 O at 2.19 to 3.49 Å, 6 H at 2.74 to 3.19 Å and 5 Cs at 3.82 to 4.18 Å, where Cs had 7 H at 2.98 to 3.78 Å, 7 O at 3.06 to 3.43 Å and 6 Cs at 3.88 to 4.05 Å (of which 1 Cs is now 4.17 Å away, 1 O is now 4.15 Å away and 1 H is now 3.89 Å away), and lies 0.5 Å off the site, and one O atom has moved 2.4 Å towards the defect's site. At a charge of −1, with two unpaired electrons and 85% of the atoms' spin on one Ce, it has 3 O at 2.30 to 2.37 Å, 3 H at 3.16 to 3.25 Å and 4 Cs at 3.45 to 4.23 Å, where Cs had 7 H at 2.98 to 3.78 Å, 7 O at 3.06 to 3.43 Å and 6 Cs at 3.88 to 4.05 Å (of which 2 Cs are now 4.29 to 4.81 Å away, 4 O are now 4.30 to 4.53 Å away and 4 H are now 3.38 to 3.60 Å away), and lies 1.0 Å off the site, and 4 H atoms have moved 0.8 Å off their sites.", "Formation energy, not settled: 1.35 eV with the Fermi level in mid-gap (−6.33 eV at the valence-band top and 5.29 eV at the conduction-band bottom), under the conditions of growth that favour the defect most, with chemical potentials, counted from the elements at 0 K, of −4.69 eV for Ce and −0.05 eV for Cs, in equilibrium with H₂ gas at 1000 K and 1 bar and solid Cs₂CeO₃ from the Materials Project. Where the energy is below zero, the defect would form until it had moved the Fermi level.", "At a charge of +3 the defect can capture an electron from the conduction-band bottom, which frees 3.17 eV. Its luminescence isn't settled, since its levels aren't, so these numbers are only for information. The atoms then move, by 8.1 amu^½ Å in mass-weighted distance, and give 1.61 eV to phonons, so the emission peaks at 1.56 eV. Of that relaxation, 0.43 eV is the correction for the cell's size, mostly for the ions' polarisation beyond it. The motion and its forces are only those within the cell. By the forces that set off that motion, the phonons' mean energy is 58 meV, and so the Huang–Rhys factor is 28. That makes the band 0.72 eV wide at half its height in the cold, and 0.80 eV at 300 K. The two states' parabolas cross 0.38 eV up, which is the classical barrier to capture without light. Any error in HSE06's gap passes into these energies.", "At a charge of +3, +1, 0, −1 and −3 at least one starting structure didn't settle, or rearranged the whole cell, and is left out. Where Ce has a partly filled d or f shell, its levels are less sure, since r²SCAN misplaces such a shell. Spin–orbit coupling is left out, though it is strong in the f shell of Ce.", "These further numbers aren't settled. A state at a charge of −3 isn't counted, since the whole cell rearranged. If it is counted, then by r²SCAN's own states, at +3, +2, +1, 0, −1, −2 and −3, the uncounted state at a charge of −3 misses being stable by 1.64 eV."]}, "run_times": {"this_property": ["Our DFT code, r²SCAN single point (12 atoms, 48 k-points): 8 s on 4 vCPUs (Intel Xeon).", "Our DFT code, HSE06 single point with band energies (12 atoms, 24 k-points, bands at 1 k-point): 27 s on 16 vCPUs (AMD EPYC).", "Our DFT code, r²SCAN single point with band energies (12 atoms, 96 k-points, bands at 4 k-points): 14 s on 4 vCPUs (Intel Xeon).", "Our DFT code, r²SCAN DFPT Γ-point phonons, permittivity and Born charges with their ground state (12 atoms, 48 k-points, further k-points of its own for the field's response): 19 s on 16 vCPUs (AMD EPYC).", "pydefect, finite-size charge corrections, 32 runs: 2 to 4 s each on 4 vCPUs, summing to 73 s.", "Its runs, timed or not, include those on the perfect crystal, and any on an element, but not those behind its hull of competing phases."]}}